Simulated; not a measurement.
{"formula": "CaFeOSe", "space_group": "Cmc2_1", "property": "phonon spectrum", "method": {"name": "harmonic phonons by finite displacements in r²SCAN", "program": "The DFT code for the forces and phonopy 4.13 for the interpolation, with our own scripts for the force constants and sums", "known_error": "In our tests of r²SCAN on magnetic insulators, mostly with a U, the highest optical frequency at Γ, without any longitudinal shift, was typically 1% from the measured one and at worst 35% (17 crystals), and the entropy, which lacks the spins' part, up to 22% too low (4)."}, "notes": ["The force constants are from frozen waves at 6 distinct wavevectors, on a superlattice that is at least 7 Å across.", "The LO–TO splitting is from Born charges and ε∞ found by perturbation theory with PBEsol+U, on the crystal as relaxed in PBEsol+U, with a U of 3.5 eV on Fe, so the longitudinal modes and the highest frequency are less sure than the rest.", "The optical frequencies at Γ are without the shift of the longitudinal modes.", "On a superlattice under 10 Å across the displacements may be off by 5% or more, since it has few of the long waves on which they rest.", "The sums over the modes are given whether or not the crystal survives to each temperature, and leave out anharmonicity, thermal expansion and the spins' part.", "An instability between the calculated wavevectors could be missed, as could a weak one to a uniform strain.", "The Debye temperature is that of a Debye spectrum with the same mean frequency, and can lie far from the usual one, which rests on the sound waves.", "The dispersion's lines are in the reciprocal axes of the conventional cell, and run from Γ up to the wave that doubles the primitive cell. A point with * is interpolated, which is least sure for the lowest branches, and can make a real mode imaginary. At ζ = 0 the longitudinal modes have their shift for that direction. On a superlattice under 10 Å across, a low mode with * can be off by half or more, as one was in our test of HfVGe.", "Wavevectors q are in the reciprocal axes of the conventional cell. After ≡ comes the shortest equivalent one.", "The remaining notes are on the crystal's structure and ground state.", "r²SCAN can choose the wrong magnetic order, or give one to a crystal that really has none.", "r²SCAN puts the magnetic metals Cr, Fe and Co too low in energy beside many of their compounds, so this crystal's energy above the hull may be too high."], "caution": "The crystal's structure or ground state is in some doubt; see the notes after the results.", "values": {"has_imaginary_modes": false, "highest_frequency_cm-1": 612, "optical_frequencies_at_gamma_cm-1": [59, 92, 96, 132, 152, 154, 155, 163, 166, 184, 186, 201, 209, 210, 245, 328, 342, 432, 494, 560, 568], "highest_longitudinal_frequency_at_gamma_cm-1": 612, "frequencies_at_zone_boundary_cm-1": {"q = (0, 0, 1/2)": [53, 53, 63, 63, 116, 116, 147, 147, 147, 147, 170, 170, 186, 186, 195, 195, 249, 249, 335, 335, 460, 460, 595, 595], "q = (1, 0, 0) ≡ (0, 1, 0)": [56, 62, 72, 76, 97, 100, 117, 131, 137, 138, 163, 172, 182, 194, 205, 215, 240, 259, 328, 345, 455, 502, 562, 589], "q = (1/2, 1/2, 0)": [64, 72, 86, 88, 93, 119, 137, 148, 152, 155, 169, 174, 185, 192, 210, 216, 252, 267, 342, 372, 420, 473, 559, 561], "q = (1, 0, 1/2) ≡ (0, 1, 1/2)": [78, 78, 85, 85, 116, 116, 126, 126, 134, 134, 176, 176, 189, 189, 209, 209, 242, 242, 336, 336, 471, 471, 595, 595], "q = (1/2, 1/2, 1/2)": [79, 79, 96, 96, 124, 124, 144, 144, 152, 152, 176, 176, 183, 183, 213, 213, 265, 265, 352, 352, 440, 440, 569, 569]}, "dispersion_cm-1": {"(ζ, 0, 0)": {"ζ = 0": [0, 0, 0, 59, 92, 96, 132, 152, 154, 163, 166, 170, 184, 198, 201, 209, 210, 245, 328, 403, 432, 494, 560, 568], "ζ = 1/4*": [54, 63, 75, 86, 94, 114, 137, 146, 150, 159, 161, 167, 183, 195, 208, 211, 224, 249, 337, 394, 424, 484, 560, 564], "ζ = 1/2*": [62, 77, 83, 86, 93, 120, 143, 146, 151, 152, 171, 178, 184, 191, 211, 215, 251, 268, 342, 372, 420, 473, 559, 561], "ζ = 3/4*": [52, 63, 65, 81, 98, 101, 137, 152, 155, 160, 174, 177, 187, 206, 208, 215, 220, 244, 343, 363, 438, 485, 560, 570], "ζ = 1": [56, 62, 72, 76, 97, 100, 117, 131, 137, 138, 163, 172, 182, 194, 205, 215, 240, 259, 328, 345, 455, 502, 562, 589]}, "(0, ζ, 0)": {"ζ = 0": [0, 0, 0, 59, 92, 98, 132, 154, 155, 157, 166, 177, 184, 186, 201, 209, 215, 279, 328, 342, 432, 516, 560, 594], "ζ = 1/4*": [15, 20, 29, 64, 93, 94, 130, 151, 153, 157, 163, 174, 183, 188, 206, 208, 217, 277, 328, 343, 435, 514, 560, 593], "ζ = 1/2*": [30, 40, 57, 77, 86, 92, 128, 142, 148, 154, 160, 172, 182, 191, 207, 213, 223, 271, 328, 344, 442, 510, 561, 592], "ζ = 3/4*": [45, 58, 71, 84, 86, 92, 128, 129, 142, 144, 162, 172, 182, 193, 206, 215, 234, 264, 328, 345, 451, 504, 561, 590], "ζ = 1": [56, 62, 72, 76, 97, 100, 117, 131, 137, 138, 163, 172, 182, 194, 205, 215, 240, 259, 328, 345, 455, 502, 562, 589]}, "(0, 0, ζ)": {"ζ = 0": [0, 0, 0, 59, 92, 96, 132, 152, 154, 155, 163, 166, 184, 186, 201, 210, 245, 248, 328, 342, 445, 494, 568, 612], "ζ = 1/8*": [16, 18, 41, 60, 90, 99, 134, 150, 150, 155, 166, 166, 184, 186, 203, 208, 246, 248, 329, 342, 445, 490, 571, 611], "ζ = 1/4*": [32, 34, 58, 81, 83, 107, 138, 144, 149, 153, 165, 172, 185, 186, 201, 206, 247, 248, 330, 340, 447, 482, 578, 608], "ζ = 3/8*": [44, 49, 57, 74, 109, 113, 140, 143, 149, 151, 164, 177, 186, 187, 192, 203, 248, 249, 332, 337, 452, 470, 586, 602], "ζ = 1/2": [53, 53, 63, 63, 116, 116, 147, 147, 147, 147, 170, 170, 186, 186, 195, 195, 249, 249, 335, 335, 460, 460, 595, 595]}}, "density_of_states": {"bin_width_cm-1": 40, "percent_of_modes": [1, 10, 14, 16, 18, 11, 6, 0, 6, 2, 2, 5, 1, 0, 8, 0]}, "mean_frequency_cm-1": 229, "mean_frequency_by_element_cm-1": {"Ca": 189, "Fe": 183, "O": 410, "Se": 132}, "debye_temperature_of_the_mean_frequency_K": 439, "widest_gap_cm-1": 49, "branch_groups": [{"branches": 18, "range_cm-1": [0, 279], "kinetic_energy_percent": {"Se": 33, "Ca": 32, "Fe": 30}}, {"branches": 2, "range_cm-1": [328, 403], "kinetic_energy_percent": {"O": 84, "Ca": 14}}, {"branches": 2, "range_cm-1": [419, 516], "kinetic_energy_percent": {"O": 81, "Fe": 18}}, {"branches": 2, "range_cm-1": [559, 612], "kinetic_energy_percent": {"O": 86, "Fe": 13}}], "zero_point_energy_meV_per_atom": 42.5, "vibrational_free_energy_meV_per_atom": {"50 K": 42, "100 K": 39, "200 K": 23, "298 K": -3, "600 K": -122, "1000 K": -338}, "vibrational_entropy_J_per_K_mol_atoms": {"50 K": 2.8, "100 K": 9.4, "200 K": 20.8, "298 K": 29.2, "600 K": 45.4, "1000 K": 57.9}, "isochoric_heat_capacity_J_per_K_mol_atoms": {"50 K": 5.9, "100 K": 13.2, "200 K": 19.5, "298 K": 22.0, "600 K": 24.1, "1000 K": 24.6}, "isochoric_specific_heat_at_298_K_J_per_g_K": 0.461, "mean_on_site_force_constant_N_per_m": {"Ca": 95, "Fe": 162, "O": 178, "Se": 94}, "rms_displacement_along_one_axis_at_298_K_Å": {"Ca": 0.098, "Fe": 0.104, "O": 0.096, "Se": 0.097}, "rms_displacement_along_one_axis_at_0_K_Å": {"Ca": 0.051, "Fe": 0.048, "O": 0.058, "Se": 0.044}, "rms_displacement_by_axis_at_298_K_Å": {"Ca": {"a": 0.091, "b": 0.11, "c": 0.092}, "Fe": {"a": 0.1, "b": 0.11, "c": 0.102}, "O": {"a": 0.101, "b": 0.096, "c": 0.091}, "Se": {"a": 0.095, "b": 0.106, "c": 0.089}}}, "structure": {"cell": {"a": 3.907, "b": 13.053, "c": 5.897}, "sites": [["Ca", "4a", 0, 0.168, 0], ["Fe", "4a", 0, 0.4571, 0.1395], ["O", "4a", 0, 0.4253, 0.4539], ["Se", "4a", 0, 0.1532, 0.4969]], "relaxed_in": "r²SCAN", "starting_structure": "a calculated one from the Open Quantum Materials Database"}, "ground_state": {"method": "r²SCAN", "program": "dft", "energy_above_hull_meV_per_atom": 45, "magnetic_order": "antiferromagnetic"}, "notes_on_the_results": {"notes": ["The zone's boundary is listed only where a wave doubles the cell. The softest mode there has 48% of its kinetic energy on Se, 32% on Fe and 15% on Ca, and moves the atoms mostly along b.", "The forces are those of its calculated antiferromagnetic order at 0 K.", "The remaining notes are on the crystal's structure and ground state.", "Without a U, the gap in r²SCAN of a compound with moments on an open d shell can be several times too narrow."]}, "run_times": {"this_property": ["r²SCAN single point, 65 runs (spin-polarised): from 18 s (8 atoms, 192 k-points) to 79 s (16 atoms, 96 k-points) on 16 vCPUs (AMD EPYC), summing to 44 min.", "PBEsol+U single point, 5 runs (8 atoms, spin-polarised): from 10 s (48 k-points, light settings) to 42 s (320 k-points) on 4 vCPUs (AMD EPYC), summing to 89 s.", "PBEsol+U search for the lowest filling of the orbitals, 2 runs (8 atoms, 36 k-points, spin-polarised, light settings): 10 to 29 s each on 4 vCPUs (AMD EPYC).", "PBEsol+U relaxation (8 atoms, 72 k-points, spin-polarised, 5 steps): 25 s on 4 vCPUs (AMD EPYC).", "PBEsol+U single point with band energies (8 atoms, 320 k-points, bands at 112 k-points, spin-polarised): 23 s on 16 vCPUs (AMD EPYC).", "PBEsol+U single point with band energies (8 atoms, 320 k-points, bands at 5 k-points, spin-polarised): 35 s on 4 vCPUs (AMD EPYC).", "PBEsol+U DFPT permittivity and Born charges with their ground state (8 atoms, 120 k-points, 480-point k-mesh for the field's response in a reduced basis, 672-point k-mesh for the sum of the electric susceptibility, spin-polarised): 3.9 min on 16 vCPUs (AMD EPYC).", "phonopy, phonon spectrum and thermal properties from given force constants (8 atoms): 2 s on 4 vCPUs (AMD EPYC).", "phonopy, phonon density of states from given force constants (8 atoms): 2 s on 4 vCPUs (AMD EPYC).", "phonopy, phonon dispersion from given force constants (8 atoms): 2 s on 4 vCPUs (AMD EPYC).", "Together these used 13 vCPU-hours."]}}